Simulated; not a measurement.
{"material": "Fm-3m Co(111) on P-6m2 WC(11-20)", "family": "joints between two conductors", "design": {"substrate": "WC", "film": "Co Fm-3m", "fit": 1}, "method": "One abrupt interface between two stoichiometric slabs in vacuum, at 0 K, with the film strained to the substrate. Indices are on the axes of each space group's standard setting. Each crystal was relaxed beforehand in r²SCAN+rVV10 in VASP. The learned potential PET-MAD ranked its faces and endings, and with D3 chose the arrangement, and but for magnetic metals and some other magnets set the film's thinning and inner displacements and each slab's far face, which DFT holds as they are. r²SCAN+rVV10 in our DFT code (PAW, 480 eV, dipole correction) relaxed up to 6 Å on each side of the interface, and the same atoms of each slab alone, for up to three pairs of endings. The values are those of the pair with the highest work of separation less the cost of its two cuts, which is the potential's less what the bare slabs gain in DFT.", "check_against_measurements": {"summary": "The works were compared with published values for 30 pairs. The 6 pairs of solid elements, whose values rest on estimated surface energies, were 0.27 J/m² off (root mean square), but the 24 of a metal on a carbide, nitride or boride, mostly measured as liquid drops and then raised by 28% (the median by which the solid metals' calculated surface energies exceed their liquids' measured surface tensions), were 1.3 J/m² too high on average, and their differences hardly beat predicting none (1.15 against 1.26 J/m²). The work functions of 41 faces, nearly all of elements, were 0.31 eV off, and 0.11 eV too low on average. Works between other compounds, and the distance, are unchecked. About a fifth of the library was added after this comparison: most of its magnets, ordered alloys and semimetals, every crystal of over 24 atoms, and those with Pr, Nd or a noble gas.", "properties": {"work of separation": {"bar": "missed, with an error in a change of 1.18 J/m², against a bar of 0.45 and 1.44 for predicting no change", "least_change_taken_as_resolved": "1.45 J/m²"}, "contact potential": {"bar": "missed, with an error in a change of 0.41 eV, against a bar of 0.30 and 0.82 for predicting no change", "least_change_taken_as_resolved": "0.45 eV"}}}, "warnings": ["Nothing tests how far the two crystals would react in time, or whether this interface could be grown. Other faces, endings or oxygen contents can give very different values."], "substrate": {"formula": "WC", "space_group": "P-6m2", "lattice_lengths_A": [2.905, 2.905, 2.833], "face": "(11-20)", "cells_in_the_ending": 1, "outer_planes_before_relaxing": "WC, WC at 1.5 Å, WC at 2.9 Å", "on_the_relaxed_bare_face": "each element's outermost atom lies at a depth of 0.0 Å for W and 0.0 Å for C", "bare_work_function_eV": 4.79}, "film": {"formula": "Co", "space_group": "Fm-3m", "lattice_lengths_A": [3.502, 3.502, 3.502], "face": "(111)", "cells_in_the_ending": 1, "outer_planes_before_relaxing": "Co, Co at 2.0 Å", "note": "The lattice lengths are the unstrained crystal's, and the bare levels the strained film's.", "bare_work_function_eV": 5.15}, "fit": "8 cells of Co(111) on 3 of WC(11-20), with [10-1] along [1-100], in 42.8 Å² and 96 atoms; the film is strained by +1.6% and −0.9% in the plane and −0.4% along its normal", "values": {"work_of_separation_J_per_m2": 4.51, "shortest_distance_across_A": 1.91, "contact_potential_eV": 0.37}, "standard_errors": {}, "definitions": {"work_of_separation_J_per_m2": "The energy to part the interface into two relaxed slabs, with the film still strained.", "shortest_distance_across_A": "The shortest distance between an atom of the substrate and one of the film.", "contact_potential_eV": "The film's work function less the substrate's, on the bare faces that join."}, "search": ["the learned potential PET-MAD, with D3's dispersion, relaxed 32 placings, and has a work of separation of 4.67 J/m² for this one", "WC ends, before relaxing and in one cell of its face, in WC, WC at 1.5 Å, WC at 2.9 Å", "the potential has no spin, and was given Ni in place of Co", "in the search, ferromagnetic Co kept its bulk's structure throughout"], "other_endings": [], "bonding": "shortest distance across 1.91 Å (Co–C, the film's atom first); contacts within 1.17 times their covalent radii and 0.7 Å of both atoms' shortest: Co–C 11.7 per nm² at 1.91–2.19 Å, Co–W 21.0 per nm² at 2.36–2.83 Å", "structure": {"cell_A": [[0.0, 5.031, 0.0], [-8.499, 0.0, 0.0], [0.0, 0.0, 35.84]], "symbols": "W C W C W C W C W C W C W C W C W C W C W C W C W C W C W C W C W C W C W C W C W C W C W C W C Co Co Co Co Co Co Co Co Co Co Co Co Co Co Co Co Co Co Co Co Co Co Co Co Co Co Co Co Co Co Co Co Co Co Co Co Co Co Co Co Co Co Co Co Co Co Co Co", "substrate_atoms": 48, "positions_from_the_learned_potential_A": [[-5.67, 2.42, 6.89], [-4.25, 0.96, 6.92], [-5.66, 0.01, 8.18], [-4.25, 3.36, 8.21], [-5.67, 2.53, 9.68], [-4.25, 0.84, 9.68], [-5.66, 5.03, 11.13], [-4.25, 3.35, 11.13], [-5.67, 2.51, 12.6], [-4.25, 0.84, 12.58], [-5.67, 5.03, 14.04], [-4.25, 3.35, 14.04], [-5.67, 2.5, 15.55], [-4.26, 0.87, 15.47], [-5.66, 4.94, 16.88], [-4.26, 3.41, 16.9], [-2.83, 2.42, 6.89], [-1.42, 0.96, 6.92], [-2.83, 0.01, 8.18], [-1.42, 3.36, 8.21], [-2.83, 2.53, 9.68], [-1.42, 0.84, 9.68], [-2.83, 5.03, 11.13], [-1.42, 3.35, 11.13], [-2.83, 2.51, 12.6], [-1.42, 0.84, 12.58], [-2.83, 0.0, 14.02], [-1.41, 3.35, 14.04], [-2.83, 2.52, 15.54], [-1.41, 0.87, 15.47], [-2.83, 5.01, 16.79], [-1.4, 3.42, 16.89], [-0.0, 2.42, 6.89], [-7.08, 0.96, 6.92], [-8.5, 0.01, 8.18], [-7.08, 3.36, 8.21], [-8.5, 2.53, 9.68], [-7.08, 0.84, 9.68], [-8.5, 5.03, 11.13], [-7.08, 3.35, 11.13], [-8.5, 2.51, 12.61], [-7.08, 0.83, 12.59], [-8.5, 5.03, 14.04], [-7.08, 3.34, 14.05], [-8.49, 2.5, 15.55], [-7.08, 0.83, 15.5], [-0.0, 4.95, 16.88], [-7.08, 3.36, 16.99], [-2.15, 0.91, 28.95], [-1.44, 4.68, 26.94], [-2.85, 4.68, 24.92], [-2.15, 0.91, 22.91], [-1.44, 4.68, 20.89], [-2.85, 4.68, 18.88], [-0.02, 4.68, 28.95], [-7.81, 3.42, 26.94], [-0.73, 3.42, 24.92], [-0.02, 4.68, 22.91], [-7.81, 3.42, 20.89], [-0.73, 3.42, 18.88], [-2.15, 3.42, 28.95], [-1.44, 2.16, 26.94], [-2.85, 2.16, 24.92], [-2.15, 3.42, 22.91], [-1.44, 2.16, 20.89], [-2.85, 2.16, 18.88], [-0.02, 2.16, 28.95], [-7.81, 0.91, 26.94], [-0.73, 0.91, 24.92], [-0.02, 2.16, 22.91], [-7.81, 0.91, 20.89], [-0.73, 0.91, 18.88], [-6.39, 0.91, 28.95], [-5.69, 4.68, 26.94], [-7.1, 4.68, 24.92], [-6.39, 0.91, 22.91], [-5.69, 4.68, 20.89], [-7.1, 4.68, 18.88], [-4.27, 4.68, 28.95], [-3.56, 3.42, 26.94], [-4.98, 3.42, 24.92], [-4.27, 4.68, 22.91], [-3.56, 3.42, 20.89], [-4.98, 3.42, 18.88], [-6.39, 3.42, 28.95], [-5.69, 2.16, 26.94], [-7.1, 2.16, 24.92], [-6.39, 3.42, 22.91], [-5.69, 2.16, 20.89], [-7.1, 2.16, 18.88], [-4.27, 2.16, 28.95], [-3.56, 0.91, 26.94], [-4.98, 0.91, 24.92], [-4.27, 2.16, 22.91], [-3.56, 0.91, 20.89], [-4.98, 0.91, 18.88]], "relaxed_positions_A": [[-5.67, 2.42, 6.89], [-4.25, 0.96, 6.92], [-5.66, 0.01, 8.18], [-4.25, 3.36, 8.21], [-5.67, 2.53, 9.68], [-4.25, 0.84, 9.68], [-5.66, 5.03, 11.13], [-4.25, 3.35, 11.13], [-5.67, 2.51, 12.59], [-4.25, 0.84, 12.58], [-5.66, 5.03, 14.01], [-4.25, 3.35, 14.04], [-5.66, 2.51, 15.51], [-4.24, 0.85, 15.48], [-5.67, 5.01, 16.84], [-4.23, 3.43, 16.89], [-2.83, 2.42, 6.89], [-1.42, 0.96, 6.92], [-2.83, 0.01, 8.18], [-1.42, 3.36, 8.21], [-2.83, 2.53, 9.68], [-1.42, 0.84, 9.68], [-2.83, 5.03, 11.13], [-1.42, 3.35, 11.13], [-2.83, 2.51, 12.59], [-1.42, 0.84, 12.58], [-2.83, 0.0, 14.02], [-1.42, 3.34, 14.05], [-2.83, 2.52, 15.52], [-1.42, 0.85, 15.48], [-2.84, 5.01, 16.9], [-1.43, 3.42, 16.9], [-0.0, 2.42, 6.89], [-7.08, 0.96, 6.92], [-8.5, 0.01, 8.18], [-7.08, 3.36, 8.21], [-8.5, 2.53, 9.68], [-7.08, 0.84, 9.68], [-8.5, 5.03, 11.13], [-7.08, 3.35, 11.13], [-8.5, 2.51, 12.59], [-7.08, 0.84, 12.57], [-8.5, 5.03, 14.01], [-7.08, 3.34, 14.04], [-8.5, 2.51, 15.52], [-7.08, 0.84, 15.44], [0.01, 4.99, 16.85], [-7.07, 3.44, 16.84], [-2.02, 1.17, 28.98], [-1.31, 4.95, 26.96], [-2.73, 4.95, 24.95], [-2.06, 1.16, 22.96], [-1.31, 4.89, 21.0], [-2.73, 5.24, 19.24], [0.1, 4.95, 28.98], [-7.69, 3.69, 26.96], [-0.6, 3.69, 24.95], [0.09, 4.95, 22.94], [-7.78, 3.61, 20.86], [-0.8, 3.7, 18.92], [-2.02, 3.69, 28.98], [-1.31, 2.43, 26.96], [-2.73, 2.43, 24.95], [-2.06, 3.67, 22.94], [-1.44, 2.38, 20.89], [-2.8, 2.55, 18.3], [0.1, 2.43, 28.98], [-7.69, 1.17, 26.96], [-0.6, 1.17, 24.95], [0.06, 2.41, 22.91], [-7.74, 1.16, 20.85], [-0.65, 1.26, 18.88], [-6.27, 1.17, 28.98], [-5.56, 4.95, 26.96], [-6.98, 4.95, 24.95], [-6.3, 1.18, 22.91], [-5.62, 4.96, 20.91], [-7.02, 4.84, 18.98], [-4.15, 4.95, 28.98], [-3.44, 3.69, 26.96], [-4.85, 3.69, 24.95], [-4.18, 4.95, 22.94], [-3.5, 3.69, 20.92], [-4.8, 3.63, 18.88], [-6.27, 3.69, 28.98], [-5.56, 2.43, 26.96], [-6.98, 2.43, 24.95], [-6.32, 3.69, 22.91], [-5.67, 2.48, 20.84], [-6.99, 2.3, 18.37], [-4.15, 2.43, 28.98], [-3.44, 1.17, 26.96], [-4.85, 1.17, 24.95], [-4.21, 2.47, 22.96], [-3.57, 1.26, 21.05], [-4.87, 1.14, 18.94]], "largest_force_eV_per_A": 0.066}, "run_times": ["structure search with the learned potential PET-MAD and D3 (96 atoms): 95 s on 16 vCPUs (AMD EPYC).", "r²SCAN+rVV10 relaxation of a slab in our DFT code, 4 runs (48 to 96 atoms): 40 to 1,887 s each on 16 vCPUs (AMD EPYC, Intel Xeon).", "r²SCAN+rVV10 single point of a slab in our DFT code, 3 runs (48 to 96 atoms): 16 to 510 s each on 16 vCPUs (AMD EPYC)."]}